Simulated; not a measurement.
{"material": "amorphous SiO₂/largely crystalline HfO₂ with an oxide layer of 50% Dy and 50% Ra", "family": "dipole layers between amorphous silica and largely crystalline hafnia", "design": {"dopant": "Dy", "codopant": "Ra", "share": 50}, "added_cations_1e14_per_cm2": {"Dy": 3.63, "Ra": 3.63}, "method": "Learned potentials made this structure. NEP89 quenched the two films, and PET-MAD relaxed them, and then, with every mass set to 25 u, melted the middle of the stack at 5000 K, held it at 3200 K for 4.5 ps, cooled it to 1400 K in 9 ps and then to 100 K, and relaxed it. r²SCAN in our DFT code at 500 eV (PAW, Γ point, dipole correction) then relaxed it for up to 12 steps, towards 0.12 eV/Å. Atoms tagged 0 stayed where the potentials put them, and those tagged 2 moved as one body. The undoped stacks' and crystalline oxides' values were calculated beforehand in our DFT code, with the same PAW files. A threshold shift is the vacuum step of a blank, which is the same stack with a layer of HfO₂, less this stack's. The learned potential is poor for open 4f shells, so it melted Y in place of Dy, and only the DFT relaxation tells the two apart. There Dy is trivalent, with its 4f electrons held in the core, so their levels are left out of the gap.", "check_against_measurements": "This method missed its check: for six elements, differences between mean shifts were 0.32 V off, where 0.25 was allowed and predicting no change gives 0.44. That supports a large change's direction, and not its size. The other quantities are unchecked. Measured with Dy alone, in other stacks: about −0.25 V from a 1 nm cap, of which an unknown share reached the interface (Van Elshocht et al., Journal of Vacuum Science and Technology B 27, 209, 2009). No measured shift was compared for Ra.", "limits": "There is no silicon channel, gate metal or fixed charge, and the layer was put at the interface by hand. The potentials have no explicit long-range electrostatics. PET-MAD's energies favour large dipoles more than r²SCAN's do, so it probably exaggerates differences between layers. The slab's free faces can set its gap. The melt's height is fixed by an assumed volume for each oxide, which the added thickness mostly repeats.", "note": "This is one small glass. Its step scatters from glass to glass by 0.6 to 1.2 V, depending on the layer, so only the mean of many is a prediction. A state's shares are as our DFT code divides it among the atoms, and another division would give other shares.", "caution": "Some of these results are doubtful; see the notes after them.", "zero_of_the_shifts": "The blank only adds HfO₂ to HfO₂, which should shift nothing, yet its vacuum step lies 0.26 ± 0.05 V from that of the stack with no layer, for an unknown cause. So the zero of these shifts is unsure by about that much, and those from the blank were mostly more negative than the measured ones.", "threshold_shift_of_all_cells_V": {"mean": -0.805, "standard_error": 0.084, "cells": 126, "mean_from_the_stack_with_no_layer": -0.534}, "r2SCAN": {"vacuum_step_hafnia_less_silica_eV": -0.54, "slab_gap_eV": 3.775, "highest_filled_state_shares": {"O": 0.9, "Si": 0.0, "Hf": 0.01, "Dy": 0.03, "Ra": 0.06}, "lowest_empty_state_shares": {"O": 0.59, "Si": 0.04, "Hf": 0.06, "Dy": 0.24, "Ra": 0.08}, "threshold_shift_V": -1.105, "largest_force_left_eV_per_angstrom": 0.056, "dopants": {"Dy": {"effective_coordination_number": 3.94, "oxygen_bond_angstrom": 2.179, "share_of_its_oxygens_on_Si": 0.54, "share_of_its_oxygens_on_Hf": 0.23}, "Ra": {"effective_coordination_number": 5.85, "oxygen_bond_angstrom": 2.807, "share_of_its_oxygens_on_Si": 0.1, "share_of_its_oxygens_on_Hf": 0.75}}, "Si_O_Si_bridges": 45, "oxygens_on_one_Si": 6, "O_O_bonds": 0}, "structure_from_the_learned_potentials": {"cell_angstrom": [10.5, 10.5, 30.0], "elements": "O Si Si O O Si Si O O Si O O Si O O O O O Si O O O O O O O O O Si O O Si O O O Si Si O O O Si O O O Si O O Si O O Si Si Si O Si O O O O Si O O Si Si Si O Si Si O O O O O O Hf O Hf Hf O O O O Hf Hf O Hf O O O O O O Hf Hf O O Hf Hf O O Hf O O Hf Hf O O O O Hf Hf O O Hf O O Hf O O O O O Hf O O Hf O Hf O Hf O O O O Hf O O O Hf O O O O Hf Dy O Ra O Ra Dy Ra O Dy Dy O O Ra O O O O O", "tags": "011101000001011010001111010101010000000011110111101000111001010111011001112211222121221112221211221122122221111211211122121212111222221211221121111111111111111111", "positions_angstrom": [[0.079, 10.281, 7.821], [8.925, 1.776, 11.101], [7.092, 5.642, 10.847], [1.028, 3.508, 10.028], [1.404, 2.57, 7.617], [6.852, 3.129, 9.253], [5.028, 10.358, 7.185], [2.867, 2.865, 5.507], [10.083, 4.404, 7.84], [9.795, 4.608, 6.229], [2.537, 8.238, 8.589], [8.198, 2.773, 10.07], [1.362, 2.436, 5.995], [8.712, 8.519, 11.902], [4.552, 0.292, 11.209], [9.0, 10.304, 5.662], [7.761, 6.892, 10.071], [5.268, 10.115, 8.764], [1.043, 3.939, 8.417], [8.203, 4.44, 5.878], [8.672, 9.157, 9.285], [5.741, 6.175, 11.627], [2.031, 8.874, 12.205], [10.39, 10.227, 12.661], [4.459, 1.349, 6.882], [8.188, 9.674, 14.202], [0.972, 0.906, 5.605], [4.31, 8.188, 10.468], [0.024, 10.211, 6.183], [1.952, 3.513, 12.435], [4.045, 9.175, 6.652], [4.828, 1.908, 11.073], [6.815, 3.069, 7.661], [0.403, 8.743, 5.662], [2.076, 5.134, 8.022], [9.358, 0.05, 8.873], [3.682, 5.298, 8.244], [0.218, 3.483, 5.468], [10.279, 6.094, 5.779], [7.656, 1.917, 5.542], [4.348, 6.654, 10.95], [0.69, 9.296, 10.123], [8.139, 5.04, 11.903], [1.692, 1.011, 11.329], [0.621, 7.326, 6.402], [3.932, 5.579, 9.822], [8.04, 0.702, 11.988], [5.116, 9.595, 10.281], [6.563, 9.185, 10.81], [2.228, 7.192, 6.192], [1.061, 10.036, 11.549], [4.264, 2.882, 6.353], [7.805, 0.562, 6.407], [8.265, 0.832, 7.952], [8.786, 9.923, 12.765], [5.812, 2.058, 9.81], [6.557, 4.653, 9.698], [6.435, 10.212, 6.403], [4.238, 3.925, 7.61], [1.798, 7.27, 12.044], [4.31, 6.599, 7.49], [1.252, 6.88, 10.501], [3.308, 7.849, 7.2], [1.998, 2.599, 11.1], [1.099, 7.966, 9.254], [9.86, 0.924, 10.108], [7.058, 3.302, 6.09], [7.925, 8.428, 10.494], [3.269, 6.495, 12.19], [5.545, 3.432, 5.473], [0.199, 7.421, 7.987], [9.647, 2.641, 12.203], [7.357, 0.624, 17.552], [4.638, 5.219, 18.722], [4.216, 3.885, 23.006], [0.334, 3.888, 24.48], [5.401, 9.136, 20.386], [1.285, 9.816, 16.499], [5.631, 5.64, 22.523], [3.102, 5.635, 22.718], [2.776, 0.384, 24.528], [8.433, 3.861, 16.932], [6.88, 2.134, 24.106], [0.686, 5.666, 20.345], [8.353, 5.636, 22.718], [6.88, 9.134, 24.106], [4.453, 2.121, 18.889], [1.699, 0.356, 20.48], [6.123, 4.419, 14.398], [8.025, 7.384, 24.53], [5.585, 3.888, 24.478], [5.629, 2.138, 22.521], [3.185, 3.817, 19.389], [1.631, 9.133, 24.108], [7.402, 5.392, 19.436], [1.888, 3.882, 20.892], [1.63, 5.634, 24.108], [4.217, 7.386, 23.007], [1.585, 7.462, 20.176], [9.623, 7.396, 20.82], [1.63, 2.134, 24.106], [0.335, 0.388, 24.479], [1.45, 9.5, 18.434], [9.468, 3.885, 23.006], [9.467, 7.387, 23.006], [0.334, 7.39, 24.482], [0.38, 2.139, 22.522], [9.804, 3.92, 20.775], [9.704, 0.486, 20.897], [8.481, 7.289, 19.011], [5.669, 5.803, 20.345], [3.103, 9.134, 22.718], [1.228, 7.983, 15.889], [8.74, 3.972, 18.827], [8.026, 0.384, 24.529], [1.945, 2.304, 18.79], [8.387, 0.709, 19.243], [4.745, 3.879, 20.88], [2.775, 7.382, 24.531], [3.102, 2.137, 22.717], [5.325, 2.651, 12.413], [8.352, 9.136, 22.718], [3.039, 0.454, 18.886], [2.776, 3.884, 24.532], [1.865, 5.112, 18.666], [9.466, 0.386, 23.005], [4.322, 0.423, 20.877], [5.699, 1.952, 20.475], [6.818, 0.179, 20.399], [4.216, 0.386, 23.005], [5.584, 0.389, 24.479], [0.381, 5.64, 22.524], [8.352, 2.136, 22.716], [5.584, 7.388, 24.482], [0.456, 9.15, 20.306], [0.381, 9.138, 22.522], [4.333, 9.383, 18.749], [7.33, 2.612, 19.558], [6.881, 5.634, 24.108], [5.631, 9.138, 22.523], [4.435, 7.347, 20.889], [6.704, 7.714, 19.845], [8.026, 3.884, 24.53], [0.626, 2.163, 20.437], [4.099, 4.254, 13.535], [3.479, 2.627, 10.496], [0.857, 2.958, 16.152], [2.823, 0.519, 16.796], [5.758, 3.334, 16.744], [8.315, 9.755, 16.363], [3.014, 7.161, 17.744], [8.148, 7.705, 17.088], [0.0, 4.658, 12.172], [7.746, 3.524, 13.479], [10.194, 0.335, 16.143], [9.272, 9.294, 18.941], [9.551, 6.733, 15.092], [9.868, 5.765, 18.718], [9.83, 2.135, 18.814], [3.345, 3.879, 15.385], [0.785, 6.546, 13.019], [9.656, 4.363, 14.155]]}, "structure_after_r2SCAN": {"cell_angstrom": [10.5, 10.5, 30.0], "elements": "O Si Si O O Si Si O O Si O O Si O O O O O Si O O O O O O O O O Si O O Si O O O Si Si O O O Si O O O Si O O Si O O Si Si Si O Si O O O O Si O O Si Si Si O Si Si O O O O O O Hf O Hf Hf O O O O Hf Hf O Hf O O O O O O Hf Hf O O Hf Hf O O Hf O O Hf Hf O O O O Hf Hf O O Hf O O Hf O O O O O Hf O O Hf O Hf O Hf O O O O Hf O O O Hf O O O O Hf Dy O Ra O Ra Dy Ra O Dy Dy O O Ra O O O O O", "tags": "011101000001011010001111010101010000000011110111101000111001010111011001112211222121221112221211221122122221111211211122121212111222221211221121111111111111111111", "positions_angstrom": [[0.079, 10.281, 7.821], [8.891, 1.833, 11.088], [7.032, 5.702, 10.801], [1.009, 3.537, 10.006], [1.404, 2.57, 7.617], [6.794, 3.181, 9.25], [5.028, 10.358, 7.185], [2.867, 2.865, 5.507], [10.083, 4.404, 7.84], [9.795, 4.608, 6.229], [2.537, 8.238, 8.589], [8.12, 2.799, 10.058], [1.362, 2.436, 5.995], [8.656, 8.588, 11.976], [4.506, 0.362, 11.189], [9.0, 10.304, 5.662], [7.726, 6.966, 10.082], [5.268, 10.115, 8.764], [1.043, 3.939, 8.417], [8.203, 4.44, 5.878], [8.659, 9.187, 9.336], [5.683, 6.232, 11.579], [2.002, 8.949, 12.189], [10.365, 10.321, 12.617], [4.459, 1.349, 6.882], [8.226, 9.888, 14.264], [0.972, 0.906, 5.605], [4.263, 8.254, 10.458], [0.024, 10.211, 6.183], [1.805, 3.614, 12.476], [4.045, 9.175, 6.652], [4.794, 1.982, 11.103], [6.815, 3.069, 7.661], [0.403, 8.743, 5.662], [2.076, 5.134, 8.022], [9.358, 0.05, 8.873], [3.682, 5.298, 8.244], [0.218, 3.483, 5.468], [10.279, 6.094, 5.779], [7.656, 1.917, 5.542], [4.285, 6.722, 10.931], [0.691, 9.37, 10.086], [8.049, 5.051, 11.836], [1.668, 1.09, 11.322], [0.621, 7.326, 6.402], [3.882, 5.623, 9.817], [8.007, 0.735, 11.939], [5.089, 9.651, 10.297], [6.521, 9.234, 10.85], [2.228, 7.192, 6.192], [1.045, 10.113, 11.528], [4.264, 2.882, 6.353], [7.805, 0.562, 6.407], [8.265, 0.832, 7.952], [8.771, 10.024, 12.791], [5.701, 2.151, 9.778], [6.517, 4.729, 9.621], [6.435, 10.212, 6.403], [4.238, 3.925, 7.61], [1.731, 7.344, 12.083], [4.31, 6.599, 7.49], [1.194, 6.952, 10.532], [3.308, 7.849, 7.2], [1.917, 2.699, 11.155], [1.088, 8.002, 9.262], [9.832, 0.992, 10.074], [7.058, 3.302, 6.09], [7.895, 8.488, 10.556], [3.217, 6.572, 12.176], [5.545, 3.432, 5.473], [0.199, 7.421, 7.987], [9.578, 2.728, 12.18], [7.138, 1.6, 17.373], [4.338, 6.24, 18.732], [3.859, 4.968, 23.017], [-0.023, 4.971, 24.492], [5.045, 10.202, 20.393], [0.985, 10.703, 16.502], [5.274, 6.723, 22.534], [2.745, 6.718, 22.729], [2.419, 1.466, 24.54], [8.149, 5.097, 17.014], [6.522, 3.217, 24.118], [0.381, 6.73, 20.36], [7.996, 6.718, 22.729], [6.523, 10.216, 24.118], [4.097, 3.156, 18.893], [1.329, 1.408, 20.498], [5.979, 4.648, 14.257], [7.668, 8.466, 24.541], [5.228, 4.971, 24.489], [5.272, 3.221, 22.532], [2.839, 4.878, 19.394], [1.274, 10.215, 24.119], [7.119, 6.446, 19.669], [1.545, 4.945, 20.904], [1.273, 6.717, 24.12], [3.86, 8.468, 23.018], [1.225, 8.537, 20.262], [9.24, 8.527, 20.851], [1.273, 3.217, 24.117], [-0.022, 1.47, 24.491], [1.088, 10.52, 18.458], [9.11, 4.968, 23.017], [9.11, 8.469, 23.018], [-0.023, 8.472, 24.494], [0.023, 3.222, 22.534], [9.464, 4.962, 20.814], [9.312, 1.553, 20.875], [8.118, 8.299, 19.072], [5.308, 6.867, 20.352], [2.746, 10.217, 22.729], [0.916, 8.858, 15.98], [8.4, 5.033, 18.908], [7.669, 1.466, 24.54], [1.59, 3.354, 18.817], [8.026, 1.749, 19.145], [4.376, 4.939, 20.899], [2.418, 8.464, 24.542], [2.745, 3.219, 22.728], [5.37, 2.693, 12.422], [7.995, 10.218, 22.729], [2.657, 1.503, 18.881], [2.419, 4.967, 24.543], [1.563, 6.208, 18.69], [9.109, 1.468, 23.016], [3.971, 1.495, 20.901], [5.334, 3.013, 20.472], [6.448, 1.238, 20.3], [3.858, 1.468, 23.016], [5.227, 1.472, 24.49], [0.024, 6.722, 22.535], [7.995, 3.219, 22.728], [5.227, 8.471, 24.493], [0.088, 10.205, 20.307], [0.024, 10.221, 22.533], [3.988, 10.484, 18.764], [6.929, 3.641, 19.446], [6.524, 6.717, 24.119], [5.274, 10.221, 22.534], [4.078, 8.425, 20.9], [6.265, 8.766, 19.707], [7.669, 4.967, 24.542], [0.257, 3.21, 20.448], [3.989, 4.442, 13.431], [3.439, 2.762, 10.639], [0.736, 3.749, 16.191], [2.455, 1.507, 16.804], [5.566, 4.127, 16.791], [8.116, 10.515, 16.378], [2.845, 8.25, 17.815], [7.862, 8.52, 17.126], [-0.154, 4.791, 12.343], [7.56, 3.631, 13.444], [9.905, 1.198, 16.086], [8.899, 10.329, 18.872], [9.301, 7.082, 15.418], [9.538, 6.812, 18.803], [9.471, 3.198, 18.817], [3.199, 4.407, 15.27], [0.741, 6.676, 13.11], [9.389, 4.554, 14.178]]}, "notes_on_the_results": {"known_limit": "Where our DFT code holds a lanthanide's 4f shell in the core, it uses pslibrary's PAW files with an added f projector. That projector was set by agreement with VASP, so a repeat in VASP isn't wholly independent. "}, "run_times": ["melt and quench of 2 cells with the learned potential PET-MAD, 64 runs (162 atoms): 3,016 to 5,166 s each on 4 vCPUs (AMD EPYC, Intel Xeon).", "r²SCAN relaxation in our DFT code, 126 runs (162 atoms): 286 to 3,027 s each on 16 vCPUs (AMD EPYC, Intel Xeon).", "HSE06 single point in our DFT code, 4 runs (162 atoms): 567 to 840 s each on 16 vCPUs (AMD EPYC)."]}